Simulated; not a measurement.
{"title": "Diffusion of Mo through Ti₃SiC₂, by Si vacancies", "series": ["Guests in Ti₃SiC₂, on the Si site", "Mo in conducting carbides, on a non-metal's site"], "method": "Plane-wave PAW DFT in our DFT code, in a neutral periodic cell of the ideal crystal, of fixed size, at 0 K, with no zero-point energy or spin–orbit coupling. The learned potential PET-OMat-S 1.0 proposed starting structures, and gives none of the values. r²SCAN relaxed them with quicker settings: a 2×2×2 k-mesh, a smearing of 0.2 eV, coarser grids, larger cores for a host's late metals, and plane waves that fade out around 390 eV. r²SCAN's energies are single points at those structures, on a 6×6×4 mesh (interpolated from a coarser one) with that cutoff at 450 eV and a search for lower electronic and magnetic states, and are extrapolated from a smearing of 0.1 eV to none. PBEsol, RPBE and optB86b-vdW gave single points on the coarse mesh, with spin only where r²SCAN has moments and with those structures stretched to each one's own lattice, and take r²SCAN's correction for the mesh. ", "search": "The potential found 6 forms and tried 56 paths between them. r²SCAN then made 8 relaxations, screened the saddles that could matter by single points, and made 5 climbing-image elastic bands, from bent starts. No saddle's vibrations were calculated. The search allows one vacancy, within 6.1 Å of the guest, and at most one host atom on a wrong site, so it leaves out clusters of vacancies. This is diffusion through the perfect lattice, while in a real film grain boundaries are often much faster.", "definitions": "The migration barrier is the highest saddle of the lowest path found on which the guest can travel without end, over the defect's lowest form. The pair has to travel as a whole, so the vacancy must also get round the guest, or leave it and come back. A binding energy is positive where the two attract. The activation energies are the highest saddle over the lone guest on its site, with and without the cost of making the vacancy, and hold at low temperature while few guests are paired. But where a vacancy costs less than the binding energy, most guests on these sites are paired in equilibrium, so the one with equilibrium vacancies counts from the pair, and equals the migration barrier. Clusters aren't allowed for. A guest that prefers another sort of site has to pay that difference too. A removed host atom joins its own pure element (hexagonal close-packed Ti; diamond-cubic Si; diamond), so energies for different sites aren't for one equilibrium. A relaxation volume is by how much the defect would swell the crystal at a fixed shape (which the bulk modulus also assumes), and directions are on the conventional cell's three axes.", "known_errors": "Against measurements, the main method's activation energies with equilibrium vacancies, taken at a pure element's chemical potential or midway between the two and not at these records' narrower limits, were 51% off on average (2.25 eV, and at worst 101% too high, for Mo in MoSi₂) for 10 cases in TiC, ZrC, NbC, NiAl, MoSi₂, TiSi₂, CoSi₂ and TiN, and 9 were too high. That misses our mark for the values. The other functionals erred alike. The cell's size and the search's limits explain a part. The rest, which wasn't tested, is probably that real samples are off stoichiometry, and diffuse by clusters of defects or along boundaries. So diffusion in a real film may be many decades faster. The barrier wasn't checked apart from the other terms. In tests, a final mesh 1.6 times as dense moved 9 barriers by 0.01 eV on average (0.4% of their size, and 0.03 eV at most), and 21 vacancies' formation energies by 0.03 eV on average (1.4% of their size, and 0.13 eV at most). Cells of twice the size moved 14 barriers by 0.09 eV on average (3.0% of their size, and 0.39 eV at most), and 12 vacancies' formation energies by 0.07 eV on average (2.3% of their size, and 0.29 eV at most). VASP in our DFT code's place moved 7 barriers by 0.01 eV on average (0.3% of their size, and 0.02 eV at most), and 4 vacancies' formation energies by 0.01 eV on average (0.3% of their size, and 0.02 eV at most). The search can miss a lower path or form. Of 53 routes that a test searched again, twice as hard and with other potentials, 4 ended with a saddle or a resting form over 0.1 eV lower, and 2 with one that much higher, by up to 23% of the barrier. Binding energies are less sure in proportion. The denser mesh moved 7 of them by 0.03 eV on average (9% of their size, and 0.06 eV at most), and the larger cells moved 10 by 0.04 eV (10%, and 0.14 eV at most).", "host": {"name": "Ti₃SiC₂", "structure": "layered MAX phase", "space_group": "P6_3/mmc (194)", "r²SCAN lattice constants, Å": [3.067, 3.067, 17.681], "r²SCAN bulk modulus, GPa": 193, "supercell": "192 sites, at least 12.27 Å from their images", "formation energy, eV per atom": {"r²SCAN": -0.97, "PBEsol": -0.93, "RPBE": -0.86, "optB86b-vdW": -0.93}, "r²SCAN mean Bader charges, e": {"Ti": 1.63, "Si": -1.05, "C": -1.92}}, "values": {"migration barrier, eV": {"r²SCAN": 1.09, "PBEsol": 0.89, "RPBE": 0.95, "optB86b-vdW": 0.9}, "vacancy's formation energy, eV": {"against pure Si": {"r²SCAN": 2.04, "PBEsol": 2.48, "RPBE": 1.96, "optB86b-vdW": 2.3}}, "activation energy with equilibrium vacancies, eV": {"against pure Si": {"r²SCAN": 3.15, "PBEsol": 3.34, "RPBE": 2.91, "optB86b-vdW": 3.18}}, "binding energy of the lowest pair, eV": {"r²SCAN": -0.02, "PBEsol": 0.03, "RPBE": -0.01, "optB86b-vdW": 0.01}, "activation energy at a fixed concentration of vacancies, eV": {"r²SCAN": 1.11, "PBEsol": 0.86, "RPBE": 0.95, "optB86b-vdW": 0.88}, "r²SCAN binding energy of a pair 5.31 Å apart, eV": -0.02, "the path's highest hop that moves the guest": {"in which": "the guest moves 3.54 Å", "its top over the lowest pair, eV": {"r²SCAN": 1.09, "PBEsol": 0.89, "RPBE": 0.95, "optB86b-vdW": 0.9}}, "directions": "That barrier is for travel within the (0 0 1) plane or any equivalent. No way in all three dimensions was established. A vacancy that goes further than 6.1 Å from the guest wasn't tried, and might open more directions at that barrier.", "agreement": "r²SCAN, PBEsol, RPBE and optB86b-vdW put the migration barrier from 0.89 to 1.09 eV, a spread of 18% of r²SCAN's value."}, "rates": {"about": "Each is log₁₀ of a rate in s⁻¹, as ν exp(−E/kT) with that functional's energy. ν is 2.1 THz, the frequency in a sine-shaped well of the limiting hop's r²SCAN height, length and mass. That leaves out the entropy and the number of equivalent hops, which can add two or more decades, and an error of 0.1 eV is 0.75 decades at 400 °C.", "one pair's passages over the highest saddle": {"100 °C": {"r²SCAN": -2.4, "PBEsol": 0.3, "RPBE": -0.5, "optB86b-vdW": 0.2}, "400 °C": {"r²SCAN": 4.2, "PBEsol": 5.7, "RPBE": 5.2, "optB86b-vdW": 5.6}, "800 °C": {"r²SCAN": 7.2, "PBEsol": 8.2, "RPBE": 7.9, "optB86b-vdW": 8.1}}}, "the lowest form, in r²SCAN": {"form": "The guest is on a site of Si, 0.04 Å from its centre. Empty site: Si (5.4 Å from the guest).", "guest's nearest atoms' distances, Å": {"Ti": [2.72, 2.72, 2.75, 2.75, 2.76, 2.77], "Si": [2.82, 2.82, 2.83, 2.84, 2.85, 2.85]}, "guest's Bader charge, e": -0.56, "guest's Bader volume, Å³": 19.5, "guest's moment, μB": 0.03, "relaxation volume, Å³": 4.7, "atoms around the guest (x y z from it, Å)": "Ti 1.47 0.87 -2.12; Ti 1.47 0.87 2.12; Ti -0.03 -1.75 2.12; Ti -0.03 -1.75 -2.12; Ti -1.55 0.87 2.12; Ti -1.55 0.87 -2.12; Si 1.37 -2.46 0.00; Si 2.82 0.00 0.00; Si -1.52 -2.40 0.00; Si -2.84 -0.10 0.00; Si 1.40 2.48 0.00; Si -1.45 2.45 0.00"}, "the highest saddle, in r²SCAN": {"on a hop in which": "the guest moves 3.54 Å", "guest's nearest atoms' distances, Å": {"Ti": [2.4, 2.4, 2.96, 2.96, 2.97, 2.97], "Si": [2.56, 2.62]}, "guest's Bader charge, e": -0.87, "guest's Bader volume, Å³": 26.0, "guest's moment, μB": 0.0, "relaxation volume, Å³": 2.4, "atoms around the guest (x y z from it, Å)": "Ti -0.94 -0.56 2.14; Ti -0.94 -0.56 -2.14; Si 2.22 1.27 0.00; Si -2.26 -1.31 0.00; Ti 0.62 2.08 2.01; Ti 0.62 2.08 -2.02; Ti 2.12 -0.52 2.01; Ti 2.12 -0.52 -2.01; C 0.62 0.35 3.19; C 0.62 0.35 -3.19"}, "path": {"about": "Energies here are r²SCAN's with the quicker settings, over form A, which is the lowest with the final ones. These hops can be repeated without end, and each round advances the guest by 2.66 Å along [1 2 0] on average.", "forms": {"A": {"energy, eV": 0.0, "form": "The guest is on a site of Si, 0.04 Å from its centre. Empty site: Si (5.4 Å from the guest)."}, "B": {"energy, eV": 0.0, "form": "The guest is on a site of Si, 0.24 Å from its centre. Empty site: Si (3.3 Å from the guest)."}}, "hops": [{"from": "B", "to": "B", "in which": "the guest moves 3.54 Å", "top, eV": 1.06}, {"from": "B", "to": "B", "in which": "an atom of Si moves 2.84 Å", "top, eV": 0.51}, {"from": "B", "to": "B", "in which": "an atom of Si moves 2.57 Å", "top, eV": 0.32}]}, "run_times": ["r²SCAN relaxation of the perfect supercell, in our DFT code (192 atoms): 189 s on 16 vCPUs (AMD EPYC).", "r²SCAN single points at the full cutoff, on the fine mesh with a search for lower electronic states, and on the coarse mesh, in our DFT code, 6 runs (191 to 192 atoms): 899 to 3,164 s each on 32 vCPUs (AMD EPYC).", "single points in PBEsol, RPBE, optB86b-vdW, in our DFT code, 3 runs (191 to 192 atoms): 313 to 3,040 s each on 8 vCPUs (AMD EPYC, Intel Xeon).", "relaxations of a reference crystal or molecule in each functional, in our DFT code, 10 runs (1 to 12 atoms): 5 to 29 s each on 8 vCPUs (AMD EPYC).", "a search for forms and paths with the learned potential PET-OMat-S 1.0, which only proposes structures (191 atoms): 1,009 s on 8 vCPUs (Intel Xeon).", "a stretch of the search for the lowest path, which is many r²SCAN relaxations and elastic bands, in our DFT code, 4 runs (191 atoms): 2 to 6,549 s each on 16 vCPUs (AMD EPYC, Intel Xeon).", "r²SCAN single points at the full cutoff, on the fine mesh with a search for lower electronic states, and on the coarse mesh, in our DFT code (191 atoms): 112 s on one H100.", "single points in PBEsol, RPBE, optB86b-vdW, in our DFT code (191 atoms): 118 s on one H100.", "single points in HSE06, in our DFT code (191 atoms): 205 s on one H100.", "a search for single sites' forms with the learned potential PET-OMat-S 1.0, which only proposes structures, 2 runs (191 to 192 atoms): 119 to 1,335 s each on 4 vCPUs (AMD EPYC).", "r²SCAN relaxations of one site, in our DFT code, 2 runs (191 to 192 atoms): 210 to 2,431 s each on 8 vCPUs (AMD EPYC, Intel Xeon)."]}